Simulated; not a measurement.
{"what": "The least recoil energy that knocks Ru off a surface, as in sputtering and in the ion step of plasma atomic layer etching", "surface": "bare Ru(0001), then modified (added O: 3 in the cell, or 4.0 per nm²)", "kick": "It's given to the Ru atom, along the outward normal.", "series": "Other records change the material, its ending, the modifier, its coverage, the kicked atoms or the angle.", "method": "Born–Oppenheimer molecular dynamics in plane-wave PAW DFT, with r²SCAN in VASP, a cutoff of 400 eV and no dipole correction. It has a shifted 2×2 mesh, Gaussian smearing of 0.2 eV, whose free energy it follows, and the PAW files O and Ru.", "search": "The kicked atoms are given one common velocity, and the rest start still, at 0 K. Velocity Verlet moves them on VASP's forces, with no thermostat and a time step that keeps each move under about 0.1 Å. As bonds stretch, the electrons are solved again from spin-polarised starts, and a lower state is taken. A trial near the threshold then goes back to about where that state became the lower. The energy that it still gains is added to the outward motion of the kicked atoms and their ligands. A trial ends once the leading atom has turned back, or has come clear, with whatever it carries, by 2.5 Å more than the covalent radii's sum and at least 4 Å, or by 0.8 Å less once it's over the whole slab and pulled by under 0.2 eV/Å. One that does neither in 1.6 ps or 700 steps, or that nears the slab's next image, counts as not leaving. One that is clear counts as leaving if it has energy to spare. That is its kinetic energy along the normal, less the binding that remains and the numerical drift of the total energy, of which a hot molecule, or one with atoms that weren't kicked, is charged only its rise's share. The binding comes from the slab and the fragment calculated apart, each neutral and as it stands. Kicks are tried until one that takes it off and one that doesn't lie within 6%. That assumes that a stronger kick never does less, which can fail where the atom runs into others or can take them with it. Where that seemed likely, a weaker kick was tried too.", "limits": "This is one site and one direction, and counts only the first flight. What leaves is taken to be neutral, and the electrons stay in their lowest state that was found. Their total spin is free to change, which a real flight may be too quick for, and would then cost more. There are no vibrations, which would spread the threshold, and no spin–orbit coupling, which would lower it for a heavy open-shell atom. It isn't the ion energy at which sputtering begins, since an ion passes on only part of its energy, and that has to be turned outwards.", "check_against_measurements": "Three thresholds in r²SCAN were checked against electron-beam damage. A threshold's largest part is the energy to free an atom, which was checked by 24 elements' cohesive energies, without zero-point or spin–orbit terms. In r²SCAN those are a mean of 0.36 eV (6%) off, and the differences between elements 0.51 eV (25%), of which 94% have the right sign. The three thresholds meet the marks that were set beforehand, but those differences miss theirs, of 20%, so a comparison between elemental solids is rough. Ru's own cohesive energy is 6.36 eV, 5.7% under the measured one (Kittel, 2005). Its bonds to other elements weren't checked.", "slab": "Ru₆₀O₃, over 76 Å². The slab was cut from the bulk crystal, with 5 atomic layers. The lowest 2 are held at the bulk's places. The modified layer is the lowest, in r²SCAN+rVV10 in our DFT code, of those that learned potentials proposed after 8,680 trial structures. A plasma leaves a layer that is less ordered, and often thicker. Its lattice is r²SCAN+rVV10's, from our DFT code. Its free atoms were relaxed in r²SCAN in VASP, to a largest force of 0.03 eV/Å.", "threshold_in_r²SCAN": {"eV": 9.36, "between_eV": [9.293, 9.804], "found": "where the spare energy vanishes, by interpolation", "the_Ru_leaves_just_above_it_as": "Ru", "ratio_to_the_frozen_removal_energy": 1.08}, "the_kicked_atoms": {"about": "In r²SCAN, before the kick. Bonds are judged by distance, up to 1.25 times the covalent radii's sum, but none is counted between a compound's cations, and only one for an H on a non-metal. Bader's charges scatter by about 0.1 e between like atoms.", "kicked_mass_Da": 101.1, "depth_of_the_Ru_under_the_highest_atom_Å": 1.13, "bonds_to_the_rest_Å": {"Ru–Ru": [2.51, 2.53, 2.57, 2.58, 2.7, 2.7, 2.72, 2.87, 2.88], "Ru–O": [2.0]}, "in_the_way": "Going straight, a kicked Ru would pass 1.65 Å from O 62. They're 2.00 Å apart at rest, and their covalent radii sum to 2.12. So it probably has to squeeze past, and the threshold may not be a measure of its bonds alone.", "Bader_charges_e": {"the_kicked_Ru": 0.23, "mean_of_the_atoms_that_hold_it": {"O": -0.87, "Ru": 0.11}}}, "frozen_removal_energy": {"about": "The energy to take the kicked atoms far away with every atom frozen, theirs and the slab's, as single points on the r²SCAN structure. The slab and the free atoms are each neutral, and each the lowest that a few starting spins led to. The other methods start from r²SCAN's electronic states, and only rVV10 has long-range dispersion. Nothing relaxes, so it's more than a desorption energy.", "eV": {"r²SCAN": 8.68, "r²SCAN+rVV10": 9.11, "PBEsol": 10.36, "RPBE": 7.89}, "the_methods": "agree that it costs energy", "spread_eV": 2.47, "spread_%_of_r²SCAN's": 28.5, "moments_in_r²SCAN_μB": {"free Ru": 4, "the slab that is left": 0.08}}, "trials_in_r²SCAN": [{"kick_eV": 9.293, "outcome": "Ru comes clear, but would fall back", "after_fs": 264, "steps_calculated": 94, "highest_rise_Å": 4.48, "kinetic_energy_along_the_normal_eV": 0.17, "binding_that_remains_eV": 0.21, "spare_eV": -0.08, "gained_by_changes_of_spin_state_eV": 0.05, "drift_of_the_total_energy_%_of_the_kick": 0.4}, {"kick_eV": 9.804, "outcome": "Ru leaves", "after_fs": 196, "steps_calculated": 70, "highest_rise_Å": 4.45, "kinetic_energy_along_the_normal_eV": 0.76, "binding_that_remains_eV": 0.22, "spare_eV": 0.49, "gained_by_changes_of_spin_state_eV": 0.04, "drift_of_the_total_energy_%_of_the_kick": 0.5}, {"kick_eV": 12.45, "outcome": "Ru leaves", "after_fs": 140, "steps_calculated": 55, "highest_rise_Å": 4.7, "kinetic_energy_along_the_normal_eV": 3.44, "binding_that_remains_eV": 0.19, "spare_eV": 3.21, "gained_by_changes_of_spin_state_eV": 0.05, "drift_of_the_total_energy_%_of_the_kick": 0.3}], "the_slowest_flight_that_left": {"about": "In r²SCAN, after the kick of 9.804 eV. The rise, the kinetic energy and the pull are along the normal, for the centre of mass of the kicked atoms with any ligands that hung on them, less any that have broken away. Their moment is that within the PAW spheres, which hold only part of it.", "columns": ["fs", "rise_Å", "kinetic_energy_eV", "the_cell's_potential_energy_eV", "pull_back_eV_per_Å", "moment_μB"], "rows": [[13.74, 0.58, 8.2, 1.38, 4.01, 0.0], [25.51, 1.02, 6.88, 2.28, 2.35, 2.09], [40.89, 1.55, 5.63, 3.79, 2.6, 2.69], [58.16, 2.08, 4.16, 5.27, 2.8, 2.87], [76.16, 2.55, 3.01, 6.47, 2.18, 2.97], [97.16, 3.01, 2.07, 7.34, 1.93, 2.99], [127.15, 3.53, 1.25, 8.12, 1.08, 3.14], [163.15, 4.04, 0.89, 8.49, 0.46, 3.3]], "hardest_pull_eV_per_Å": 4.05, "at_a_rise_of_Å": 0.49, "as_Ru_comes_clear": {"angle_from_the_normal_deg": 18, "kinetic_energy_of_its_sideways_motion_eV": 0.08, "kinetic_energy_of_the_slab_eV": 0.42, "largest_move_of_an_atom_of_the_slab_Å": 0.21}}, "least_energy_of_a_particle_that_could_give_the_kick": {"about": "By the kinematics of one elastic head-on collision, from the r²SCAN threshold. They hold only for one direct hit from behind the atom, as by an electron that has crossed a thin foil, and aren't thresholds for a plasma's ions.", "an_ion_eV": {"He": 63.9, "Ne": 16.9, "Ar": 11.5, "Kr": 9.44, "Xe": 9.52}, "an_electron_keV": 327.0}, "tests_of_the_method": {"The frozen removal energy in r²SCAN on a shifted 4×4 mesh": {"eV": 8.7, "difference_eV": 0.02, "difference_%": 0.3}, "The whole search in PBEsol, on the slab relaxed in it at the same lattice": {"eV": 11.07, "difference_eV": 1.71, "difference_%": 18.3, "between_eV": [10.78, 11.37]}, "The whole search in RPBE, on the slab relaxed in it at the same lattice": {"eV": 8.73, "difference_eV": -0.63, "difference_%": -6.7, "between_eV": [8.501, 8.969]}}, "structure": {"about": "In Å, with atoms counted from 0.", "cell": [[9.343, 0.0, 0.0], [-4.671, 8.091, 0.0], [0.0, 0.0, 23.6]], "symbols": ["Ru", "Ru", "Ru", "Ru", "Ru", "Ru", "Ru", "Ru", "Ru", "Ru", "Ru", "Ru", "Ru", "Ru", "Ru", "Ru", "Ru", "Ru", "Ru", "Ru", "Ru", "Ru", "Ru", "Ru", "Ru", "Ru", "Ru", "Ru", "Ru", "Ru", "Ru", "Ru", "Ru", "Ru", "Ru", "Ru", "O", "Ru", "Ru", "Ru", "Ru", "Ru", "Ru", "Ru", "Ru", "Ru", "Ru", "Ru", "Ru", "Ru", "Ru", "Ru", "Ru", "Ru", "Ru", "Ru", "Ru", "Ru", "Ru", "Ru", "Ru", "O", "O"], "positions": [[-1.557, 5.394, 2.0], [3.114, 0.0, 2.0], [0.779, 1.348, 2.0], [0.779, 4.045, 2.0], [0.779, 6.742, 2.0], [3.114, 2.697, 2.0], [3.114, 5.394, 2.0], [7.786, 0.0, 2.0], [5.45, 1.348, 2.0], [5.45, 4.045, 2.0], [-3.893, 6.742, 2.0], [-1.557, 2.697, 2.0], [-0.779, 4.045, 4.126], [-0.779, 6.742, 4.126], [1.557, 0.0, 4.126], [1.557, 2.697, 4.126], [1.557, 5.394, 4.126], [3.893, 1.348, 4.126], [3.893, 4.045, 4.126], [3.893, 6.742, 4.126], [6.228, 0.0, 4.126], [6.228, 2.697, 4.126], [-3.114, 5.394, 4.126], [-0.779, 1.348, 4.126], [-1.559, 5.391, 6.223], [3.111, -0.004, 6.254], [0.777, 1.343, 6.253], [0.772, 4.034, 6.26], [-0.766, 4.023, 8.426], [-0.765, 6.766, 8.429], [1.559, 0.004, 8.364], [1.531, 2.697, 8.426], [-1.561, 5.387, 10.421], [3.215, -0.008, 10.525], [0.721, 1.432, 10.525], [0.728, 3.958, 10.531], [1.565, 5.407, 11.66], [3.113, 2.694, 6.223], [7.782, -2.701, 6.254], [5.448, -1.354, 6.253], [5.444, 1.337, 6.26], [3.906, 1.326, 8.426], [3.907, 4.069, 8.429], [6.231, -2.693, 8.364], [6.202, 0.0, 8.426], [3.11, 2.69, 10.421], [7.887, -2.705, 10.525], [5.392, -1.265, 10.525], [5.399, 1.261, 10.531], [7.784, -0.003, 6.223], [12.453, -5.398, 6.254], [10.119, -4.051, 6.253], [10.115, -1.36, 6.26], [8.577, -1.371, 8.426], [8.578, 1.372, 8.429], [10.902, -5.39, 8.364], [10.874, -2.697, 8.426], [7.782, -0.007, 10.421], [12.558, -5.402, 10.525], [10.064, -3.962, 10.525], [10.071, -1.436, 10.531], [10.907, -5.381, 11.66], [1.565, 0.013, 11.66]], "held_atoms": [0, 1, 2, 3, 4, 5, 6, 7, 8, 9, 10, 11, 12, 13, 14, 15, 16, 17, 18, 19, 20, 21, 22, 23], "kicked_atoms": [33], "direction_of_the_kick": [0, 0, 1], "moves_of_over_0.2_Å_by_the_end_of_the_trial_at_9.804_eV": {"Ru 33": [0.69, -0.01, 4.45], "O 62": [-0.17, 0.0, -0.13]}}, "run_times": ["r²SCAN relaxation in VASP (63 atoms): 1,521 s on 32 vCPUs (AMD EPYC).", "single point in VASP (r²SCAN), 7 runs (62 to 63 atoms): 381 to 1,295 s each on 32 vCPUs (AMD EPYC, Intel Xeon).", "single points of a free atom or molecule in VASP, in several spin states (r²SCAN) (1 atoms): 631 s on 16 vCPUs (AMD EPYC).", "a leg of a r²SCAN trajectory in VASP, 12 runs (63 atoms): 2,103 to 5,683 s each on 32 vCPUs (AMD EPYC, Intel Xeon).", "PBEsol relaxation in VASP (63 atoms): 712 s on 32 vCPUs (AMD EPYC).", "a leg of a PBEsol trajectory in VASP, 8 runs (63 atoms): 2,206 to 9,078 s each on 32 vCPUs (AMD EPYC, Intel Xeon).", "single point in VASP (PBEsol), 2 runs (62 atoms): 458 to 510 s each on 32 vCPUs (AMD EPYC).", "single points of a free atom or molecule in VASP, in several spin states (PBEsol) (1 atoms): 289 s on 16 vCPUs (AMD EPYC).", "RPBE relaxation in VASP (63 atoms): 863 s on 32 vCPUs (Intel Xeon).", "a leg of a RPBE trajectory in VASP, 7 runs (63 atoms): 1,343 to 9,062 s each on 32 vCPUs (AMD EPYC, Intel Xeon).", "single point in VASP (RPBE), 2 runs (62 atoms): 366 to 395 s each on 32 vCPUs (Intel Xeon).", "single points of a free atom or molecule in VASP, in several spin states (RPBE) (1 atoms): 276 s on 16 vCPUs (AMD EPYC).", "single points in VASP (r²SCAN, r²SCAN+rVV10, PBEsol, RPBE), 2 runs (62 to 63 atoms): 297 to 561 s each on 32 vCPUs (AMD EPYC).", "single points of a free atom or molecule in VASP, in several spin states (r²SCAN, r²SCAN+rVV10, PBEsol, RPBE) (1 atoms): 620 s on 16 vCPUs (AMD EPYC).", "r²SCAN single point in VASP, with Bader's charges by critic2 (63 atoms): 325 s on 32 vCPUs (Intel Xeon)."]}